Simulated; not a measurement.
{"formula": "CaC2O4", "space_group": "Pmna", "property": "point defect", "of": {"defect": "S on O's site", "site": ["O", "4h", 0, 0.4667, 0.182]}, "method": {"name": "r²SCAN supercell at one k-point, searched from several starting structures in PBEsol, relaxed in VASP, given its energies by single points in our DFT code, corrected for its size, and set against HSE06's band edges", "program": "VASP 6.6.1 for the supercells' structures, with our DFT code for their energies, our DFT code for the band edges and the permittivity, and pydefect 0.10.1 for the correction", "known_error": "This sort of defect wasn't checked systematically, but donors' levels deeper than 0.1 eV were 0.4 eV from measured ones on average, and anion vacancies' 0.6 eV; formation energies were 0.5 eV off for Schottky and Frenkel pairs, nearly all in halides, and a like calculation of neutral oxygen vacancies was 0.8 eV off. All those tests but the oxygen vacancies' had VASP's energies for the supercells, and not our DFT code's. The cells weren't relaxed again in our DFT code, which would usually change the energies only slightly."}, "notes": ["The remaining notes are on the crystal's structure and ground state.", "The gap in r²SCAN is typically 20 to 30% too narrow, by our tests."], "caution": "Some of these results are doubtful; see the notes after them.", "structure": {"cell": {"a": 7.375, "b": 6.198, "c": 9.56}, "sites": [["Ca", "4h", 0, 0.0911, 0.1797], ["C", "4e", 0.3943, 0, 0], ["C", "4h", 0, 0.4335, 0.9307], ["O", "4h", 0, 0.2311, 0.9459], ["O", "4h", 0, 0.4667, 0.182], ["O", "8i", 0.1815, 0.0502, 0.3872]], "relaxed_in": "r²SCAN", "starting_structure": "a calculated one from the Materials Project"}, "values": {"host_band_gap_eV": 4.93, "stable_charges": [0], "transition_levels": [], "formation_energy_with_fermi_level_at_valence_band_top_eV": {"0": 0.8, "-1": 5.92}, "formation_energy_with_fermi_level_in_mid_gap_eV": 0.8, "growth_for_these_energies": {"favours_the_defect": "most", "chemical_potentials_from_elements_at_0_K_eV": {"S": -0.14, "O": -2.05}, "in_equilibrium_with": ["the phases into which the crystal would decompose, in its place", "elemental C", "solid CO₂ from the Materials Project", "solid CaCO₃ from the Materials Project", "solid CaSO₄ from the Materials Project"]}}, "ground_state": {"method": "r²SCAN", "program": "our DFT code", "energy_above_hull_meV_per_atom": 70, "magnetic_order": "none"}, "notes_on_the_results": {"notes": ["Charges from +2 to −4 were calculated, in a supercell of 56 atoms whose images lie 9.6 Å apart. There, at one mean-value k-point, away from Γ, VASP relaxed 24 defect structures with PBEsol, and then, with r²SCAN, the best at each charge that the defect held. A relaxation stops, often at its first step in the second functional, once it is predicted to gain under 4 meV more in the first or 8 meV in the second, and that gain is counted. One that runs out of steps may have up to 50 meV left. The size correction (after Kumagai and Oba) uses a static permittivity of 4.1 to 4.5 by axis. Of three sites it is on the one that is lowest at a charge of 0, by 0.63 and 0.85 eV in PBEsol. Its other charges were started only there, and on another site its levels may differ. Of the six sites that O has, only three were calculated.", "Aligned by the mean electrostatic potential, HSE06's valence-band top lies 0.84 eV below r²SCAN's, and its conduction-band bottom 0.51 eV above r²SCAN's, whose gap is 3.57 eV with the supercell's settings. Unless it is said below, a deep level stays put while those edges move, so its depth changes by that edge's shift.", "The formation energies and levels are from single points in our DFT code with r²SCAN, at the same k-point, on the structures that VASP relaxed: the perfect cell's and the defect's at charges of +1, 0, −1 and −2, and also as the trapped hole distorts it. The elements' energies are our DFT code's too, as the chemical potentials are. The structures, the spins, the orbitals that decide which states count and the relaxation that follows a capture are VASP's. So are r²SCAN's own gap and band edges above, and the energy by which the perfect crystal traps a carrier, which therefore compares only roughly with the energies here.", "No negative state was found to be stable in the gap (though the crossing (0/−1) lies only 0.20 eV inside the conduction band).", "At a charge of 0, it has 1 C at 1.67 Å, where O had 1 C at 1.24 Å, and lies 0.6 Å off the site. At a charge of +1 the defect has the localised hole. 73% of its orbital is on one S, with 10% on one O nearby. The S's bond to C, of 1.67 Å, hardly changes, and its bond to Ca, of 2.77 Å, lengthens by 0.20 Å.", "These energies put the crystal 70 meV per atom above its competing phases of other formulas, so it is taken as level with them, which narrows the chemical potentials' range or fixes them.", "The following capture's numbers are only for information, and aren't settled, since the energy of one of its two charges isn't. At a charge of +1 the defect can capture an electron from the conduction-band bottom, which frees 3.71 eV. The atoms then move, by 2.3 amu^½ Å in mass-weighted distance, and give 0.85 eV to phonons, so the emission peaks at 2.85 eV. Of that relaxation, 0.44 eV is the correction for the cell's size, mostly for the ions' polarisation beyond it. The motion and its forces are only those within the cell. By the forces that set off that motion, the phonons' mean energy is 78 meV, and so the Huang–Rhys factor is 11. That makes the band 0.61 eV wide at half its height in the cold, and 0.64 eV at 300 K. The two states' parabolas cross 2.4 eV up, which is the classical barrier to capture without light. Any error in HSE06's gap passes into these energies.", "A hole traps itself beside it by 1.21 eV, and in the perfect crystal by 1.29 eV, both by VASP, so the defect hardly binds it, and the energy and levels at a charge of +1 aren't counted.", "These numbers aren't settled, and are only for information. With the Fermi level at the valence-band top, the formation energy came out at −0.43 eV at a charge of +1. A localised carrier's energy is from an orbital of the distorted cell without it, and moves with its band edge from r²SCAN to HSE06. Counted from the valence-band top, the runs put the level (+1/0) at 1.23 eV.", "With the Fermi level at the valence-band top, the formation energy is 11.76 eV at a charge of −2. By these runs that charge is never stable, and in a larger cell the defect may not keep it.", "O₂ is taken as no richer than at 1000 K and 1 bar, and all else is at 0 K. No growth is in equilibrium with so unstable a crystal. Its own atoms' chemical potentials are on average 0.07 eV higher than those that are used, and one element's may be many times that, which would shift the formation energies, but not the levels. The supercell's shape and volume were held, and the strain around this S reaches its images, so the formation energies may be too high or too low.", "At a charge of −1, where it isn't stable, the last carriers may be the band's own, which only so small a cell holds near the defect. An electron that might trap itself beside it wasn't sought. Only the nearest neighbours are listed, so longer bonds may be left out. HSE06 often makes so wide a gap too narrow, by a few tenths of an eV or, in the widest, by over 2 eV, so levels may lie further from one edge or both than is given, and one just inside the true gap may be missed. The edges' error also passes into the formation energies of charged states, and of those with a shallow or localised carrier.", "The remaining notes are on the crystal's structure and ground state.", "The crystal's relaxation began in space group P2/m with 28 atoms in the primitive cell, and ended within 0.03 Å of the higher symmetry of space group Pmna.", "Learned potentials relaxed some other structures of this formula and put them higher, and DFT didn't calculate them, so one may still be lower."]}, "run_times": {"this_property": ["Our DFT code, r²SCAN single point (28 atoms, 24 k-points): 14 s on 4 vCPUs (AMD EPYC).", "Our DFT code, r²SCAN single point (28 atoms, 90 k-points): 12 s on 16 vCPUs (AMD EPYC).", "Our DFT code, HSE06 single point with band energies (28 atoms, 12 k-points, bands at 1 k-point): 77 s on 16 vCPUs (AMD EPYC).", "Our DFT code, r²SCAN single point with band energies (28 atoms, 54 k-points, bands at 4 k-points): 9 s on 16 vCPUs (AMD EPYC).", "Our DFT code, r²SCAN DFPT Γ-point phonons, permittivity and Born charges with their ground state (28 atoms, 24 k-points): 17 min on 16 vCPUs (AMD EPYC).", "pydefect, finite-size charge corrections, 38 runs: 2 to 5 s each on 4 vCPUs (AMD EPYC), summing to 93 s.", "Our DFT code, r²SCAN single point, 6 runs (56 atoms, 1 k-point): from 20 s to 83 s (spin-polarised, charged cell) on 4 vCPUs (Intel Xeon), summing to 3.9 min.", "Our DFT code, r²SCAN single point with band energies (28 atoms, 54 k-points, bands at 12 k-points): 34 s on 4 vCPUs (Intel Xeon).", "Its runs, timed or not, include those on the perfect crystal, and any on an element, but not those behind its hull of competing phases."]}}